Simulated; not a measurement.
{"material": "P2₁ HfZrO₄(001) on I4/mmm WSi₂(001)", "what": "A dielectric film's permittivity, and the inverse capacitance of its ideal interface, calculated in r²SCAN+rVV10", "check_against_measurements": "The interface capacitance from this method failed its check against measurements, so it is only an ideal, abrupt interface's and shouldn't be taken for a real device's. On six measured capacitors it did worse than guessing, being about 60 m²/F too low for two of amorphous Al₂O₃, for which sapphire stood in, and from 7 too low to 9 too high for the others. The permittivities were far better than guessing, but also missed the bars that were set beforehand: the static one through a few crystals with soft modes, and the electronic one narrowly.", "cell": {"method": "Both lattices are from r²SCAN+rVV10 in VASP, and the electrode is strained to fit the film. This is the pair's smallest fit, whose faces needn't be those that would grow. The learned potential PET-MAD, with D3's dispersion, relaxed 32 placings and chose the endings and how the two lie. r²SCAN+rVV10 in our DFT code then relaxed the stack to 0.01 eV/Å, within any symmetry that it nearly had, and with the electrode's last 3 Å held where that potential left it. The DFT runs have no spin. It wasn't searched for unstable modes, and nothing tests whether the two would react.", "film": {"bulk_lattice_lengths_A": [5.039, 5.06, 5.247], "atoms": 120, "thickness_between_outer_atoms_A": 25.8, "plane_at_the_interface_before_relaxing": "2 O"}, "electrode": {"bulk_lattice_lengths_A": [3.204, 3.204, 7.795], "atoms": 45, "thickness_between_outer_atoms_A": 10.6, "plane_at_the_interface_before_relaxing": "5 Si", "strain_in_the_plane": "−0.1% and −0.5%"}, "shortest_distance_across": "1.65 Å, from the electrode's Si to the film's O"}, "warnings": ["The film is one ordered cell that stands in for an alloy, and its face is named on that cell's axes."], "definitions": "The permittivity is along the film's normal. For a film of thickness t, 1/C per area is t/(ε ε₀) plus this one interface's inverse capacitance, and a capacitor's other interface adds its own. t counts from where the film would begin if all its atoms had the density of its middle, and each Å by which that plane is moved into the film adds 11.29/ε m²/F. A negative value only means that the film acts thinner than t. The added oxide thickness is the same quantity in Å of SiO₂. The electrode's imperfect screening is included. A small part of that, the Fermi level's rise within its bands, was worked out from its levels outside the program. Here t counts from 1.06 Å above the electrode's highest atom. Our DFT code's own output counts t from the input's dielectric_boundary, midway between the two sides, and lacks that small part, so it prints another value.", "with_relaxed_ions": {"method": "r²SCAN+rVV10, on 4×4 k-points with 0.15 eV of Gaussian smearing. A charged sheet over the film draws in 3×10¹² electrons per cm², and the values come from a straight line through the potential's change in the film. The ions relax in its field, at 0 K, with the film free along its normal and in shear but clamped in its plane. Constant forces cancel those that the first relaxation left.", "program": "Our DFT code (PAW, 500 eV)", "known_error": "The permittivity was a median of 4% from measurements at room temperature, on 39 crystals, but four of the five measured above 30 came out 18 to 110% too high. The inverse capacitance failed its check, and in trials on about 40 stacks a thicker film, a tighter relaxation or an electrode's finer k-mesh moved it by up to 0.8 m²/F, but for one that then fell into another structure.", "errors_from_the_lines_bend_and_any_leak_alone": {"permittivity": 0.2, "inverse_capacitance_m2_per_F": 0.07}, "static_permittivity": 19.9, "inverse_interface_capacitance_m2_per_F": 0.5, "added_oxide_thickness_A": 0.2}, "with_frozen_ions": {"method": "r²SCAN+rVV10, on 4×4 k-points with 0.15 eV of Gaussian smearing. A charged sheet over the film draws in 3×10¹² electrons per cm², and the values come from a straight line through the potential's change in the film. The ions are frozen.", "program": "Our DFT code (PAW, 500 eV)", "known_error": "The permittivity was 5% too high on average, against 36 measured crystals. This inverse capacitance wasn't compared with measurements. A k-mesh twice as fine moved it by up to 0.3 m²/F on ten electrodes. VASP repeated it within 0.5 on five of the six stacks that had a value in both codes.", "errors_from_the_lines_bend_and_any_leak_alone": {"permittivity": 0.03, "inverse_capacitance_m2_per_F": 0.2}, "electronic_permittivity": 4.8, "inverse_interface_capacitance_m2_per_F": 0.1, "added_oxide_thickness_A": 0.0}, "bulk_crystal": {"method": "The dielectric response of the film's bulk crystal in r²SCAN+rVV10, along the film's normal, at 0 K and in a fixed cell", "program": "our DFT code", "known_error": "Against measurements, the electronic value was 5% too high on average (41 crystals). The static one was a median of 5% off (43), but up to 60% too high where a mode is soft, and over three times too high in rutile.", "pressure_at_this_lattice_GPa": 0.3, "static_permittivity": 19.9, "electronic_permittivity": 4.82}, "structure": {"about": "As relaxed above. The first 120 atoms are the film's.", "cell_in_the_plane_A": [[5.039, 5.06], [-5.039, 5.06]], "symbols": "O O Hf Hf O O O O Zr Zr O O O O Hf Hf O O O O Zr Zr O O O O Hf Hf O O O O Zr Zr O O O O Hf Hf O O O O Zr Zr O O O O Hf Hf O O O O Zr Zr O O O O Hf Hf O O O O Zr Zr O O O O Hf Hf O O O O Zr Zr O O O O Hf Hf O O O O Zr Zr O O O O Hf Hf O O O O Zr Zr O O O O Hf Hf O O O O Zr Zr O O Si W Si Si W Si Si W Si Si W Si Si W Si Si W Si Si W Si Si W Si Si W Si Si W Si Si W Si Si W Si Si W Si Si W Si Si W Si", "positions_A": "0.41 5.65 43.72; 2.89 3.27 43.53; 1.60 1.87 42.80; 4.20 4.47 42.62; -1.94 6.00 41.92; 0.50 3.15 41.70; 0.49 0.63 41.14; 3.18 3.58 40.81; -0.81 6.96 40.18; 1.60 4.45 39.91; -2.45 6.19 39.29; 0.25 8.23 38.90; 0.21 5.71 38.55; 2.62 3.66 38.13; 1.57 1.90 37.56; 4.26 4.44 37.24; -1.80 6.22 36.68; 0.58 3.18 36.22; 0.58 0.65 35.97; 3.27 3.73 35.47; -0.79 6.96 34.93; 1.58 4.44 34.61; -2.49 6.27 34.06; 0.21 8.24 33.55; 0.20 5.71 33.34; 2.58 3.72 32.83; 1.57 1.91 32.30; 4.27 4.44 31.97; -1.78 6.26 31.44; 0.60 3.18 30.93; 0.59 0.65 30.74; 3.29 3.75 30.21; -0.78 6.97 29.68; 1.58 4.44 29.34; -2.49 6.29 28.81; 0.21 8.24 28.28; 0.20 5.71 28.09; 2.58 3.73 27.57; 1.57 1.91 27.06; 4.28 4.44 26.72; -1.77 6.27 26.19; 0.60 3.18 25.67; 0.60 0.64 25.50; 3.30 3.76 24.95; -0.80 6.97 24.42; 1.60 4.44 24.08; -2.53 6.29 23.57; 0.24 8.25 23.04; 0.21 5.72 22.87; 2.55 3.77 22.32; 1.46 1.95 21.76; 4.32 4.40 21.47; -1.68 6.54 21.13; 0.33 3.11 20.41; 0.85 0.52 20.32; 3.31 3.77 19.61; -0.97 6.87 19.30; 2.41 5.47 19.08; -2.80 6.60 18.09; 0.26 7.86 17.90; 0.41 0.59 43.72; -2.15 3.28 43.53; 1.60 6.93 42.80; -0.83 4.47 42.62; 3.10 6.00 41.92; 0.50 8.21 41.70; 0.49 5.69 41.14; -1.86 3.58 40.81; -0.81 1.90 40.18; -3.44 4.45 39.91; 2.59 6.19 39.29; 0.25 3.17 38.90; 0.21 0.65 38.55; -2.42 3.66 38.13; 1.57 6.96 37.56; -0.78 4.44 37.24; 3.23 6.22 36.68; 0.58 8.24 36.23; 0.58 5.71 35.97; -1.77 3.73 35.47; -0.79 1.90 34.93; -3.46 4.44 34.61; 2.55 6.27 34.06; 0.21 3.18 33.55; 0.20 0.65 33.34; -2.46 3.72 32.83; 1.57 6.97 32.30; -0.77 4.44 31.97; 3.26 6.26 31.44; 0.60 8.24 30.93; 0.59 5.71 30.74; -1.75 3.75 30.20; -0.78 1.91 29.67; -3.46 4.44 29.34; 2.54 6.29 28.81; 0.21 3.18 28.28; 0.20 0.65 28.10; -2.46 3.74 27.56; 1.57 6.97 27.04; -0.76 4.45 26.71; 3.27 6.27 26.20; 0.60 8.24 25.67; 0.59 5.71 25.49; -1.74 3.78 24.93; -0.77 1.91 24.43; -3.45 4.47 24.09; 2.54 6.33 23.58; 0.20 3.20 23.03; 0.14 0.66 22.86; -2.43 3.75 22.19; 1.58 6.99 21.82; -0.73 4.53 21.47; 3.18 6.06 20.93; 0.56 8.20 20.40; 0.71 5.78 20.27; -1.52 4.69 19.46; -0.44 3.00 18.46; -3.49 4.36 18.85; 2.70 7.48 18.80; 0.84 4.70 17.92; -2.91 6.84 6.00; 3.14 3.80 7.28; -2.90 6.84 8.53; 3.15 3.81 9.85; -2.91 6.84 11.15; 3.15 3.81 12.46; -2.92 6.86 13.77; 3.13 3.81 15.07; -2.93 6.77 16.41; 4.15 5.83 6.00; 0.12 2.79 7.28; 4.15 5.83 8.53; 0.12 2.79 9.85; 4.15 5.82 11.16; 0.11 2.78 12.46; 4.16 5.80 13.82; 0.10 2.74 15.11; -0.67 0.67 16.63; -1.90 3.81 6.00; -0.89 5.83 7.28; -1.90 3.80 8.53; -0.89 5.83 9.85; -1.89 3.80 11.15; -0.90 5.83 12.44; -1.89 3.80 13.78; -0.89 5.87 14.97; -1.89 3.94 16.32; 0.12 7.85 6.00; -3.91 4.82 7.28; 0.12 7.85 8.53; -3.91 4.82 9.84; 0.12 7.86 11.14; -3.91 4.83 12.45; 0.15 7.87 13.73; -3.90 4.82 15.05; 0.16 7.89 16.25; 1.13 4.82 6.00; 2.14 6.84 7.28; 1.13 4.82 8.53; 2.13 6.84 9.85; 1.13 4.81 11.15; 2.14 6.83 12.46; 1.11 4.80 13.74; 2.15 6.81 15.00; 1.04 4.76 16.25"}, "run_times": ["structure search with the learned potential PET-MAD and D3 (165 atoms): 339 s on 16 vCPUs (Intel Xeon).", "r²SCAN+rVV10 relaxation of the stack in our DFT code (165 atoms): 1,125 s on 32 vCPUs (AMD EPYC).", "r²SCAN+rVV10 gating of the stack with frozen ions in our DFT code (165 atoms): 670 s on 32 vCPUs (AMD EPYC).", "r²SCAN+rVV10 gating of the stack with relaxed ions in our DFT code (165 atoms): 1,562 s on 60 vCPUs (AMD EPYC).", "r²SCAN+rVV10 dielectric response of the bulk crystal in our DFT code (12 atoms): 72 s on 16 vCPUs (AMD EPYC)."]}